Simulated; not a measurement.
{"reaction": "[Ni(H₂O)₆]²⁺ + H₂PO₄⁻ ⇌ [Ni(H₂PO₄)(H₂O)₅]⁺ + H₂O", "what": "Binding of H₂PO₄⁻, to give Ni(II) with 1 × phosphate, at a net charge of +1", "ligand": {"name": "phosphate", "as_a_neutral_molecule": "H₃PO₄", "SMILES_without_its_movable_protons,_and_with_its_donors_numbered": "[O-:1]P([O-:2])([O-:3])=[O:4]"}, "about": "An equilibrium in water at 25 °C and infinite dilution, of the sort that decides what wet etches, cleans and polishes dissolve and keep in solution. A complex here has one central atom, and is given in its lowest form found, with whatever number of bound waters that has. Ions and ligands are crossed to fill series, so many of these species would really precipitate, polymerise or react further, or form too slowly to be seen, and none of that is considered.", "series": ["Binding of H₂PO₄⁻, to give M(II) with 1 × phosphate, at a net charge of +1", "Binding of L, with a charge of −1, to give Ni(II) with 1 × L, at a net charge of +1", "Binding of H₂PO₄⁻, to give Ni(II) with n × phosphate, at a net charge of +2 − n"], "method": {"solvent": "There are two models of the water, both inside a continuum. The fuller one gives each solute 12 explicit outer waters, beyond any that are bound to its centre. The other has no outer waters. The continuum has no hydrogen bonds, and hydrates small or highly charged ions too weakly, so without outer waters a reaction that neutralises charge is often too favourable by many powers of ten.", "structures": "The learned potential OrbMol-v2, with a cheap continuum and corrections from DFT, searched the number of bound waters, the donors, the protons' places, the shape and the conformation. The lowest forms were then relaxed in B3LYP-D4 by PySCF, in C-PCM water with SMD's radii, with def2-SVP on H to F, def2-TZVP on heavier atoms (less the main groups' f functions), and diffuse functions on N, chalcogens and halogens. They were ranked by their free energy in ωB97M-V, the main method, less 8 kJ/mol for each bound water, which is our estimate of its gain from outer waters. The lowest was given outer waters, as were any close second and any likely form with one or two more bound waters, which may last only among outer ones. The lowest of those was then taken, by that method and the potential's vibrations, or by DFT's own where those were in doubt. It's used in every method. The model with no outer waters uses the form from which that cluster was begun, which needn't be its own lowest. Except under its clusters, a species is described below as it is with no outer waters.", "outer_waters": "The learned potential searched about 250 arrangements of the outer waters on that form, and B3LYP-D4 relaxed the whole of the likeliest cluster in which the solute keeps its protons and ligands. Its vibrations are from one-sided differences of DFT's forces, less the potential's estimate of their anharmonic error. A solute X has the chemical potential of X(H₂O)₁₂, less that of (H₂O)₁₂ at a twelfth of the liquid's concentration. One minimum so stands for the liquid's many arrangements. Bound waters may come off as it relaxes, which leaves more than 12 outer ones, and those further ones are subtracted at water's own chemical potential. The solute's conformation isn't searched again among the waters, so it may keep an inner hydrogen bond that they would really open. A free ligand, or an ion with only water's ligands, usually has the mean of two or three independent searches. Any CCSD(T) value with outer waters is ωB97M-V's, plus what CCSD(T) changes in the reaction without them, in which each proton is for this counted as H₃O⁺ less H₂O. There is none if a species has another form among the waters.", "free_energies": "All methods share the terms for nuclear motion: a rigid rotor with B3LYP-D4's unscaled harmonic vibrations, from differences of its forces, with Grimme's free-rotor entropy for modes under about 100 cm⁻¹. Small imaginary wavenumbers, which waters' nearly free turns often give, count as real. The terms include the spin's multiplicity and the symmetry number, which for a complex and its clusters is that of its donors on the nearest ideal polyhedron, halved if it's chiral and its ligand isn't. A linear complex has the whole molecule's, if that is larger. Other forms, conformers and orbital degeneracy aren't counted. Solutes are at 1 mol/L, and water is the pure liquid.", "energies": "Final energies are single points by PySCF, in the def2-TZVPD basis with density fitting, in SMD's continuum of water at 25 °C, with SMD18's radii for Br and I and at least 2 Å for each metal. Elements past Kr have def2's scalar-relativistic core potentials, and there is no other relativity, no spin–orbit coupling and no counterpoise correction. The second continuum is C-PCM, with 1.2 times the van der Waals radii (1.32 Å for H, and at least 2.4 Å for metals) and no surface tensions. The values in a vacuum are on the same structures. There most ions with two or more negative charges don't bind their last electrons, which only the basis holds in. Open shells are unrestricted. Several fillings of the centre's open shell were tried where its levels lie close. ", "water": "With outer waters, a water molecule's chemical potential is the step from (H₂O)₁₂ to (H₂O)₁₃, by the means of about 16 searches of each. Without them, it's that of one molecule in the continuum, at 55.34 mol/L.", "properties": "Charges, spins and Wiberg's bond orders are of ωB97M-V's orbitals in SMD, in intrinsic atomic orbitals that are built on the free atoms' Hartree–Fock orbitals. The frontier levels are that calculation's too, where the lowest empty one is often a diffuse state, and the dipole is about the centre of mass.", "tests": "Of 464 species that were searched again with twice the starts, 13 came out over 14 kJ/mol lower with outer waters, which is 2.5 powers of ten in a constant, and 13 as much higher. The largest fall was 25 kJ/mol. Of 925 searches of outer waters on ions that had several, 1 ended over 25 kJ/mol above their middle one, or the lower of two. Such a stray is left out, but wouldn't be noticed in a complex with a ligand, which nearly always has only one. In 189 reactions with no outer waters, ωB97M-V/def2-QZVPPD was 2.9 kJ/mol from the main method on average (4.2% of their free energies' mean size). In 189 reactions with no outer waters, ωB97M-V by Psi4 was 0.9 kJ/mol from the main method on average (1.3% of their free energies' mean size).", "runs": "The runs below include those on rival forms, whose warnings needn't apply to the forms that are used."}, "results": [{"model": "with 12 outer waters", "equation": "[Ni(H₂O)₆]²⁺ + H₂PO₄⁻ ⇌ [Ni(H₂PO₄)(H₂O)₅]⁺ + H₂O", "known_error": "Against 553 binding constants that were measured, or follow from measured constants, ωB97M-V's values with 12 outer waters were 2.5 powers of ten off on average (50% of their mean size), with a mean error of +1.8. The other methods' average misses were: PBE0-D3(BJ) 3.3, r²SCAN-D4 2.9, CCSD(T) 2.5 (on 131). Between like-charged cases that differ only in the ion or the ligand, the 2741 changes were off by 67% of their measured mean size, and 92% of the 1754 of a power of ten or more had the right sign. Within one oxidation state, the 2708 changes were off by 67% of their measured mean size, and 92% of the 1736 of a power of ten or more had the right sign. The check of ωB97M-V, whose marks were 2 powers of ten, 50% and 85%, was missed. For the 270 with a ligand that we class, like this one, as binding by one donor, the mean error was +0.3, with a standard deviation of 1.9. For the 137 with this case's charges, the mean error was +1.3, with a standard deviation of 2.0. For the 43 with this ion, the mean error was +3.4, with a standard deviation of 2.5. For the 30 with this ligand, the mean error was −0.5, with a standard deviation of 2.0.", "scatter": "Independent searches of one solute's outer waters scatter by about 6 kJ/mol, which here is a standard deviation of about 1.3 in the value.", "log₁₀ K of binding": {"ωB97M-V": 2.0, "PBE0-D3(BJ)": 3.2, "r²SCAN-D4": 2.3}, "agreement": "The 3 methods agree in sign, and span 1.2, or 60% of ωB97M-V's value. They share the structures and the model of the water, whose errors aren't in that spread."}, {"model": "with no outer waters", "equation": "[Ni(H₂O)₆]²⁺ + H₂PO₄⁻ ⇌ [Ni(H₂PO₄)(H₂O)₅]⁺ + H₂O", "known_error": "Against 553 binding constants that were measured, or follow from measured constants, ωB97M-V's values with no outer waters were 9.3 powers of ten off on average (185% of their mean size), with a mean error of +9.3. The other methods' average misses were: PBE0-D3(BJ) 10.0, r²SCAN-D4 10.1, LC-ωPBE-D3(BJ) 10.4, CCSD(T) 9.1 (on 188). Between like-charged cases that differ only in the ion or the ligand, the 2741 changes were off by 121% of their measured mean size, and 93% of the 1754 of a power of ten or more had the right sign. Within one oxidation state, the 2708 changes were off by 120% of their measured mean size, and 93% of the 1736 of a power of ten or more had the right sign. The check of ωB97M-V, whose marks were 2 powers of ten, 50% and 85%, was missed. For the 270 with a ligand that we class, like this one, as binding by one donor, the mean error was +6.9, with a standard deviation of 5.1. For the 137 with this case's charges, the mean error was +7.7, with a standard deviation of 4.2. For the 43 with this ion, the mean error was +9.3, with a standard deviation of 5.4. For the 30 with this ligand, the mean error was +6.5, with a standard deviation of 3.8.", "log₁₀ K of binding": {"ωB97M-V": 6.1, "PBE0-D3(BJ)": 6.5, "r²SCAN-D4": 6.7, "LC-ωPBE-D3(BJ)": 6.2}, "agreement": "The 4 methods agree in sign, and span 0.6, or 10% of ωB97M-V's value. They share the structures and the model of the water, whose errors aren't in that spread.", "in_another_continuum": {"ωB97M-V in C-PCM": 10.4}}], "free_energy's_parts_kJ_per_mol": {"ωB97M-V energy in a vacuum": -893.6, "ωB97M-V SMD solvation": 837.0, "B3LYP-D4 nuclear motion, with spin and symmetry": 21.6, "total with no outer waters": -35.0, "ωB97M-V change to the model with outer waters": 23.6, "total with 12 outer waters": -11.4}, "species": [{"species": "[Ni(H₂O)₆]²⁺", "spin": "triplet", "spins_tried": ["triplet"], "ωB97M-V_⟨S²⟩": 2.003, "coordination_number": 6, "shape": "octahedral", "bonds_to_the_centre": [{"donor": "H₂O", "B3LYP-D4_lengths_Å": [2.083, 2.084, 2.085, 2.086, 2.086, 2.088], "ωB97M-V_bond_orders": [0.17, 0.17, 0.17, 0.17, 0.17, 0.16]}], "ωB97M-V_charges_e": {"Ni": 1.42, "H₂O, on average": 0.1}, "ωB97M-V_spin_on_the_centre": 1.78, "most_positive_proton": {"on": "O", "ωB97M-V_charge_e": 0.436, "B3LYP-D4_bond_length_Å": 0.972}, "ωB97M-V_levels_eV": {"highest filled": -11.33, "lowest empty": 0.349}, "ωB97M-V_dipole_D": 3.65, "ωB97M-V_SMD_solvation_energy_kJ_per_mol": -916.6, "B3LYP-D4_zero_point_energy_kJ_per_mol": 390.5, "B3LYP-D4_symmetric_stretch_of_the_bonds_to_the_centre_cm⁻¹": 361, "symmetry_number": 24, "searched": {"relaxations by the learned potential": 264, "constitutions ranked by DFT": 7, "forms that DFT began to relax": 5}, "its_clusters_with_outer_waters": [{"hydrogen_bonds_given_to_the_outer_waters": 12, "hydrogen_bonds_taken_from_them": 6, "ωB97M-V_charge_on_them_e": 0.51, "B3LYP-D4_bonds_to_the_centre_Å": {"H₂O": [2.1, 2.103, 2.104, 2.112, 2.113, 2.114]}, "ωB97M-V_chemical_potential_less_that_with_no_outer_waters_kJ_per_mol": -19.2}, {"hydrogen_bonds_given_to_the_outer_waters": 12, "hydrogen_bonds_taken_from_them": 5, "ωB97M-V_charge_on_them_e": 0.55, "B3LYP-D4_bonds_to_the_centre_Å": {"H₂O": [2.098, 2.099, 2.101, 2.102, 2.119, 2.124]}, "ωB97M-V_chemical_potential_less_that_with_no_outer_waters_kJ_per_mol": -19.9}, {"hydrogen_bonds_given_to_the_outer_waters": 12, "hydrogen_bonds_taken_from_them": 5, "ωB97M-V_charge_on_them_e": 0.56, "B3LYP-D4_bonds_to_the_centre_Å": {"H₂O": [2.079, 2.094, 2.108, 2.108, 2.121, 2.14]}, "ωB97M-V_chemical_potential_less_that_with_no_outer_waters_kJ_per_mol": -19.3}]}, {"species": "H₂PO₄⁻", "spin": "singlet", "the_ligands'_movable_protons_are_on": {"phosphoryl O": 2}, "most_positive_proton": {"on": "O", "ωB97M-V_charge_e": 0.425, "B3LYP-D4_bond_length_Å": 0.972}, "ωB97M-V_most_negative_donor's_charge_e": -1.15, "ωB97M-V_levels_eV": {"highest filled": -10.237, "lowest empty": 0.925}, "ωB97M-V_dipole_D": 7.3, "ωB97M-V_SMD_solvation_energy_kJ_per_mol": -314.3, "B3LYP-D4_zero_point_energy_kJ_per_mol": 95.9, "symmetry_number": 1, "searched": {"relaxations by the learned potential": 176, "constitutions ranked by DFT": 1, "forms that DFT began to relax": 2}, "its_clusters_with_outer_waters": [{"hydrogen_bonds_given_to_the_outer_waters": 2, "hydrogen_bonds_taken_from_them": 7, "ωB97M-V_charge_on_them_e": -0.21, "ωB97M-V_chemical_potential_less_that_with_no_outer_waters_kJ_per_mol": -25.5}, {"hydrogen_bonds_given_to_the_outer_waters": 2, "hydrogen_bonds_taken_from_them": 8, "ωB97M-V_charge_on_them_e": -0.24, "ωB97M-V_chemical_potential_less_that_with_no_outer_waters_kJ_per_mol": -30.9}, {"hydrogen_bonds_given_to_the_outer_waters": 2, "hydrogen_bonds_taken_from_them": 6, "ωB97M-V_charge_on_them_e": -0.21, "ωB97M-V_chemical_potential_less_that_with_no_outer_waters_kJ_per_mol": -27.9}]}, {"species": "[Ni(H₂PO₄)(H₂O)₅]⁺", "spin": "triplet", "spins_tried": ["triplet"], "ωB97M-V_⟨S²⟩": 2.003, "coordination_number": 6, "shape": "octahedral", "opposite_each_other": ["H₂O and H₂O", "H₂O and H₂O", "H₂O and phosphoryl O of H₂PO₄"], "bonds_to_the_centre": [{"donor": "phosphoryl O of H₂PO₄", "B3LYP-D4_lengths_Å": [2.052], "ωB97M-V_bond_orders": [0.19]}, {"donor": "H₂O", "B3LYP-D4_lengths_Å": [2.092, 2.094, 2.096, 2.099, 2.102], "ωB97M-V_bond_orders": [0.16, 0.17, 0.16, 0.16, 0.16]}], "ωB97M-V_charges_e": {"Ni": 1.4, "H₂PO₄": -0.77, "H₂O, on average": 0.07}, "ωB97M-V_spin_on_the_centre": 1.78, "the_ligands'_movable_protons_are_on": {"phosphoryl O": 2}, "most_positive_proton": {"on": "O", "ωB97M-V_charge_e": 0.438, "B3LYP-D4_bond_length_Å": 0.973}, "ωB97M-V_levels_eV": {"highest filled": -10.653, "lowest empty": 0.456}, "ωB97M-V_dipole_D": 13.05, "ωB97M-V_SMD_solvation_energy_kJ_per_mol": -363.1, "B3LYP-D4_zero_point_energy_kJ_per_mol": 429.5, "symmetry_number": 4, "searched": {"relaxations by the learned potential": 660, "constitutions ranked by DFT": 54, "forms that DFT began to relax": 9}, "B3LYP-D4_harmonic_wavenumbers_cm⁻¹": "10 39 80 88 98 116 123 131 137 142 151 167 167 179 200 222 249 266 275 316 336 341 343 352 371 376 437 442 472 478 480 485 511 557 586 598 602 614 741 806 858 899 998 1024 1082 1194 1578 1581 1583 1595 1596 3330 3598 3743 3749 3749 3750 3750 3794 3798 3823 3823 3824", "B3LYP-D4_atoms_Å": "Ni 0.000 0.000 0.000; O 0.903 1.823 0.265; P 1.443 2.655 -0.873; O 0.555 2.882 -2.052; O 1.905 4.085 -0.340; O 2.797 1.886 -1.302; O -1.704 0.601 1.068; O 1.667 -0.731 -1.051; O 0.851 -0.589 1.823; O -0.881 -1.881 -0.252; O -0.967 0.648 -1.741; H 2.474 4.065 0.450; H 3.220 2.227 -2.109; H -2.196 1.305 0.614; H -1.498 0.959 1.946; H 2.276 0.005 -1.266; H 1.435 -1.130 -1.906; H 1.654 -0.082 2.024; H 1.124 -1.521 1.851; H -1.643 -2.019 0.333; H -0.290 -2.633 -0.086; H -0.522 1.480 -2.045; H -0.889 0.019 -2.476", "its_clusters_with_outer_waters": [{"hydrogen_bonds_given_to_the_outer_waters": 10, "hydrogen_bonds_taken_from_them": 7, "ωB97M-V_charge_on_them_e": 0.4, "B3LYP-D4_bonds_to_the_centre_Å": {"phosphoryl O of H₂PO₄": [2.086], "H₂O": [2.081, 2.101, 2.108, 2.113, 2.139]}, "ωB97M-V_chemical_potential_less_that_with_no_outer_waters_kJ_per_mol": -33.0}], "the_first_cluster's_B3LYP-D4_atoms_Å": "Ni 0.000 0.000 0.000; O 1.083 1.756 0.304; P 1.936 2.391 -0.783; O 1.262 2.534 -2.121; O 2.452 3.808 -0.336; O 3.216 1.434 -0.885; O -1.545 0.720 1.229; O 1.559 -0.826 -1.209; O 0.887 -0.836 1.687; O -1.043 -1.794 -0.395; O -0.892 0.928 -1.670; H 2.918 3.858 0.568; H 3.824 1.567 -1.690; H -1.988 1.494 0.800; H -1.241 1.026 2.126; H 2.307 -0.194 -1.197; H 1.367 -0.967 -2.173; H 1.863 -0.664 1.652; H 0.796 -1.813 1.645; H -1.919 -1.783 0.070; H -0.541 -2.544 0.002; H -0.189 1.503 -2.060; H -1.140 0.242 -2.343; O 2.239 1.375 -4.327; H 1.834 1.855 -3.555; H 1.996 1.881 -5.117; O 4.640 1.706 -3.043; H 5.259 0.972 -3.182; H 3.901 1.556 -3.681; O 3.037 -2.871 -0.094; H 3.562 -3.385 -0.727; H 2.525 -2.222 -0.632; O 1.220 -1.103 -3.880; H 1.775 -1.782 -4.293; H 1.589 -0.229 -4.168; O -0.715 1.588 3.642; H -0.790 0.895 4.316; H 0.254 1.709 3.501; O -2.598 2.650 -0.375; H -2.125 2.103 -1.042; H -3.540 2.539 -0.572; O 3.552 3.955 2.011; H 3.049 3.233 2.466; H 4.478 3.665 2.011; O -3.330 -1.337 0.987; H -3.446 -1.864 1.792; H -2.810 -0.546 1.264; O 1.912 1.945 2.862; H 2.432 1.151 3.060; H 1.622 1.824 1.920; O 3.584 -0.429 1.372; H 3.596 0.248 0.667; H 3.685 -1.277 0.897; O -1.442 -1.280 -3.144; H -1.342 -1.701 -2.264; H -0.541 -1.322 -3.534; O 0.610 -3.507 0.984; H 0.462 -4.336 1.462; H 1.525 -3.545 0.616"}], "run_times": ["a search by a learned potential (OrbMol-v2, with a cheap continuum), with single points by B3LYP-D4 in C-PCM water in PySCF, 3 runs (3 to 19 atoms): 18 to 114 s each on 8 vCPUs (AMD EPYC, Intel Xeon).", "relaxation of the likeliest forms by B3LYP-D4 in C-PCM water, in PySCF (19 atoms): 481 s on 8 vCPUs (AMD EPYC).", "a search by a learned potential (OrbMol-v2, with a cheap continuum), with single points and forces by B3LYP-D4 in C-PCM water in PySCF (19 atoms): 189 s on 8 vCPUs (AMD EPYC).", "relaxation of the likeliest forms by B3LYP-D4 in C-PCM water, in PySCF, 2 runs (3 to 7 atoms): 17 to 50 s each on 4 vCPUs (AMD EPYC).", "vibrations by B3LYP-D4 in C-PCM water, in PySCF, 2 runs (3 to 7 atoms): 5 to 67 s each on 4 vCPUs (AMD EPYC).", "def2-TZVPD single points in PySCF, in four functionals in SMD water, and in ωB97M-V also in C-PCM and a vacuum, 11 runs (3 to 23 atoms): 11 to 1,362 s each on 4 vCPUs (AMD EPYC, Intel Xeon).", "vibrations by B3LYP-D4 in C-PCM water, in PySCF, 2 runs (19 to 23 atoms): 258 to 831 s each on 16 vCPUs (AMD EPYC).", "a search of outer waters by a learned potential (OrbMol-v2, with a cheap continuum), 7 runs (43 to 59 atoms): 633 to 1,250 s each on 32 vCPUs (AMD EPYC, Intel Xeon).", "relaxation with outer waters by B3LYP-D4 in C-PCM water, in PySCF, 6 runs (43 to 55 atoms): 320 to 1,260 s each on 16 vCPUs (AMD EPYC, Intel Xeon).", "vibrations with outer waters by B3LYP-D4 in C-PCM water, in PySCF, 17 runs (43 to 59 atoms): 1,238 to 2,222 s each on 32 vCPUs (AMD EPYC, Intel Xeon).", "def2-TZVPD single points in PySCF, in three functionals in SMD water, 6 runs (43 to 55 atoms): 411 to 1,486 s each on 16 vCPUs (AMD EPYC, Intel Xeon).", "a search by a learned potential (OrbMol-v2, with a cheap continuum), with single points by B3LYP-D4 in C-PCM water in PySCF (23 atoms): 317 s on 16 vCPUs (AMD EPYC).", "relaxation of the likeliest forms by B3LYP-D4 in C-PCM water, in PySCF, 2 runs (23 atoms): 380 to 897 s each on 16 vCPUs (AMD EPYC, Intel Xeon).", "a search by a learned potential (OrbMol-v2, with a cheap continuum), with single points and forces by B3LYP-D4 in C-PCM water in PySCF, 2 runs (23 atoms): 548 to 679 s each on 16 vCPUs (AMD EPYC, Intel Xeon).", "relaxation with outer waters by B3LYP-D4 in C-PCM water, in PySCF (59 atoms): 924 s on 32 vCPUs (AMD EPYC).", "def2-TZVPD single points in PySCF, in three functionals in SMD water (59 atoms): 1,496 s on 32 vCPUs (Intel Xeon)."]}